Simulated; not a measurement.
{"formula": "NdCuO2", "space_group": "R-3m", "property": "electric field gradients and quadrupole couplings", "method": {"name": "r²SCAN", "program": "our DFT code", "known_error": "In our tests on 74 crystals, 83 quadrupole couplings of various elements lay typically 10% from the measured ones, and within 25% four times in five, though small ones can be far off."}, "notes": ["The gradients are for atoms at rest. Vzz is the tensor's principal value of largest size. A coupling is the size of eQVzz/h, for the isotope's tabulated quadrupole moment Q (Stone, IAEA, INDC(NDS)-0833, 2021).", "Any hyperfine field from the 4f moments of Nd is left out.", "The remaining notes are on the crystal's structure and ground state.", "Nd is calculated as trivalent, with its 4f electrons held in the core, so their moment and levels are left out. Its PAW file is pslibrary's, regenerated with an added f projector that was set by agreement with VASP.", "r²SCAN binds monovalent Cu in oxides too weakly against divalent Cu and the metal, by about 0.1 eV for each Cu atom in our test against measurement. So it makes Cu₂O unstable against CuO and Cu, though the real one is stable.", "r²SCAN puts Cu's and Ag's filled d levels too high, so such a compound's gap is typically 0.8 to 1.5 eV too narrow, and can close."], "structure": {"cell": {"a": 3.746, "c": 17.009}, "sites": [["Nd", "3a", 0, 0, 0], ["Cu", "3b", 0, 0, 0.5], ["O", "6c", 0, 0, 0.3943]], "relaxed_in": "r²SCAN", "starting_structure": "a measured one from the Crystallography Open Database"}, "values": {"sites": {"Nd": {"Vzz_1e21_V_per_m2": null}, "Cu": {"Vzz_1e21_V_per_m2": -9.28, "asymmetry": 0.0, "Vzz_axis": "along c (towards a neighbouring O)", "isotope": "63Cu", "quadrupole_coupling_size_MHz": 49.3, "highest_NQR_line_MHz": 24.7}, "O": {"Vzz_1e21_V_per_m2": 4.88, "asymmetry": 0.0, "isotope": "17O", "quadrupole_coupling_size_MHz": 3.02, "highest_NQR_line_MHz": 0.907}}}, "ground_state": {"method": "r²SCAN", "program": "our DFT code", "energy_above_hull_meV_per_atom": 38, "magnetic_order_without_4f_moments": "none"}, "notes_on_the_results": {"notes": ["In 10²¹ V/m², Vzz comes out as +23.1 (asymmetry 0.00) at Nd. That isn't given as a value, since the 4f electrons are frozen as a round shell, which leaves out their own gradient.", "By Löwdin's projections, Cu's d orbitals hold 9.62 electrons, and dxy + dx²−y² − (dxz + dyz)/2 − dz² is +0.34, with z along the axis of Vzz. These counts move charge from anions to cations, so they compare only between sites with like neighbours, and to about 0.03 electron. A positive imbalance makes Vzz more positive, but uneven p orbitals, which aren't counted, often outweigh it."]}, "run_times": {"this_property": ["Our DFT code, r²SCAN single point with electric field gradients (4 atoms, 675 k-points): 5 s on 4 vCPUs (AMD EPYC).", "Our DFT code, r²SCAN single point (4 atoms, 675 k-points): 10 s on 4 vCPUs (AMD EPYC).", "Together these used 60 vCPU-seconds."]}}